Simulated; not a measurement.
{"formula": "CuSbSe", "space_group": "Pnma", "property": "surface energy and work function", "of": {"face": "(1 0 0)", "termination": "CuSe, with Sb at 1.99 Å beneath it as cut"}, "method": {"name": "r²SCAN on a slab", "program": "dft", "known_error": "In our r²SCAN tests, work functions were 0.2 eV too low on average and up to 0.7 (37 faces of 16 crystals), and five elements' mean surface energies within 21% of measurement; compounds' are untested."}, "notes": ["The surface stress is rough: in our test on one face of a metal, it went from 0.8 to 1.9 N/m with the mesh and the thickness.", "The cut breaks 8.3 Cu–Se (2.41 Å) bonds per nm², for the two new faces together.", "The slab is bare and stoichiometric. A learned potential (PET-OMat) chose its cut and starting positions, from which r²SCAN relaxed it. A reconstruction may have been missed, and no other thickness was tried.", "The values leave out spin–orbit coupling.", "The remaining notes are on the crystal's structure and ground state.", "r²SCAN puts Cu's and Ag's filled d levels too high, so such a compound's gap is typically 0.6 to 1.1 eV too narrow, and can close."], "caution": "Some of these results are doubtful; see the notes after them.", "values": {"surface_energy_J_per_m2": 0.36, "work_function_eV": null, "tensile_surface_stress_averaged_over_directions_N_per_m": -0.1, "outer_atoms_move_out_from_slab_middle_A": {"Se": 0.05, "Cu": -0.49}}, "structure": {"cell": {"a": 12.319, "b": 4.122, "c": 5.862}, "sites": [["Cu", "4c", 0.1805, 0.25, 0.0625], ["Sb", "4c", 0.0173, 0.25, 0.3347], ["Se", "4c", 0.3223, 0.25, 0.3449]], "relaxed_in": "r²SCAN", "starting_structure": "a guess, made by putting other elements into another crystal's structure, and relaxing or resizing it with learned potentials", "slab": {"atoms": 12, "thickness_A": 12.3, "surface_cell": {"a": 4.12, "b": 5.86, "gamma": 90.0}}}, "ground_state": {"method": "r²SCAN", "program": "dft", "energy_above_hull_meV_per_atom": 0, "magnetic_order": "none"}, "notes_on_the_results": {"notes": ["The crystal has next to no gap, but the slab has one of 0.33 eV, and its Fermi level is taken at the middle of that. So its levels are unreliable, and aren't given as values.", "The atoms of so soft a crystal can stay where the learned potential left them, with forces under the limit, so the outer atoms' moves are unsure."]}, "run_times": {"this_property": ["The learned potential PET-OMat, first guess at the structure, which DFT may not use (12 atoms): 6 s on 4 vCPUs (AMD EPYC).", "The learned potential PET-OMat, screening and relaxations of candidate slabs, 3 runs (at most 112 atoms): from 82 s (1 face) to 6.8 min (13 faces) on 16 vCPUs, summing to 9.6 min.", "r²SCAN relaxation in a fixed cell, 3 runs (cell with vacuum): from 20 s (12 atoms, 63 k-points, 6 steps) to 3.8 min (72 atoms, 15 k-points, 6 steps) on 16 vCPUs (AMD EPYC), summing to 5.0 min.", "r²SCAN single point, 6 runs: from 20 s (12 atoms, 140 k-points, cell with vacuum) to 3.5 min (72 atoms, 28 k-points, cell with vacuum) on 16 vCPUs (AMD EPYC), summing to 6.3 min.", "r²SCAN single point with band energies, 2 runs (cell with vacuum): 29 s (12 atoms, 140 k-points, bands at 33 k-points) and 69 s (24 atoms, 70 k-points, bands at 21 k-points) on 16 vCPUs (AMD EPYC).", "Together these used 6.0 vCPU-hours.", "These runs were for 3 cuts of its faces together."]}}